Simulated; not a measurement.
{"material": "amorphous SiO₂/largely crystalline HfO₂ with an oxide layer of 50% Mo and 50% P", "family": "dipole layers between amorphous silica and largely crystalline hafnia", "design": {"dopant": "Mo", "codopant": "P", "share": 50}, "added_cations_1e14_per_cm2": {"Mo": 3.63, "P": 3.63}, "method": "Learned potentials made this structure. NEP89 quenched the two films, and PET-MAD relaxed them, and then, with every mass set to 25 u, melted the middle of the stack at 5000 K, held it at 3200 K for 4.5 ps, cooled it to 1400 K in 9 ps and then to 100 K, and relaxed it. r²SCAN at 500 eV (PAW, Γ point, dipole correction) then relaxed it for up to 12 steps, towards 0.12 eV/Å. Atoms tagged 0 stayed where the potentials put them, and those tagged 2 moved as one body. The undoped stacks' and crystalline oxides' values were calculated beforehand in the DFT code, with the same PAW files. A threshold shift is the vacuum step of a blank, which is the same stack with a layer of HfO₂, less this stack's. In trials with P alone, no chain of bonds joined the silica to the hafnia in 3 of 16 cells. The shift of such a cell is that of two separate faces with the oxide between them, and not of a bonded gate stack.", "check_against_measurements": "This method missed its check: for six elements, differences between mean shifts were 0.32 V off, where 0.25 was allowed and predicting no change gives 0.44. That supports a large change's direction, and not its size. The other quantities are unchecked. No measured shift was compared for Mo. No measured shift was compared for P.", "limits": "There is no silicon channel, gate metal or fixed charge, and the layer was put at the interface by hand. The potentials have no explicit long-range electrostatics. PET-MAD's energies favour large dipoles more than r²SCAN's do, so it probably exaggerates differences between layers. The slab's free faces can set its gap. The melt's height is fixed by an assumed volume for each oxide, which the added thickness mostly repeats.", "note": "This is one small glass. Its step scatters from glass to glass by 0.6 to 1.2 V, depending on the layer, so only the mean of many is a prediction. A state's shares are as the DFT code divides it among the atoms, and another division would give other shares.", "zero_of_the_shifts": "The blank only adds HfO₂ to HfO₂, which should shift nothing, yet its vacuum step lies 0.26 ± 0.05 V from that of the stack with no layer, for an unknown cause. So the zero of these shifts is unsure by about that much, and those from the blank were mostly more negative than the measured ones.", "threshold_shift_of_all_cells_V": {"mean": -0.335, "standard_error": 0.084, "cells": 124, "mean_from_the_stack_with_no_layer": -0.061}, "r2SCAN": {"vacuum_step_hafnia_less_silica_eV": -0.052, "slab_gap_eV": 2.08, "highest_filled_state_shares": {"O": 0.95, "Si": 0.0, "Hf": 0.05, "P": 0.0, "Mo": 0.0}, "lowest_empty_state_shares": {"O": 0.38, "Si": 0.0, "Hf": 0.01, "P": 0.01, "Mo": 0.6}, "threshold_shift_V": -1.344, "largest_force_left_eV_per_angstrom": 0.098, "dopants": {"Mo": {"effective_coordination_number": 3.74, "oxygen_bond_angstrom": 1.764, "share_of_its_oxygens_on_Si": 0.12, "share_of_its_oxygens_on_Hf": 0.25}, "P": {"effective_coordination_number": 3.86, "oxygen_bond_angstrom": 1.537, "share_of_its_oxygens_on_Si": 0.25, "share_of_its_oxygens_on_Hf": 0.44}}, "Si_O_Si_bridges": 45, "oxygens_on_one_Si": 6, "O_O_bonds": 0}, "structure_from_the_learned_potentials": {"cell_angstrom": [10.5, 10.5, 31.0], "elements": "O O Si O Si O O O O O Si Si O O O O O O O Si O O Si O O O O O Si O O O O Si O Si O Si O O Si O O O Si O O O Si O Si Si Si Si Si O O O O O O O O O Si Si Si Si O Si O Si O O O Hf O O O O O O O Hf Hf O O O O O Hf Hf O O O O O O Hf Hf O O Hf O Hf O O Hf Hf O Hf Hf O O Hf O Hf O O Hf O O O O O O Hf O Hf O O Hf O O O Hf O Hf Hf O O Hf Hf O O P O O Mo O O O O O O P O O O Mo O P O O Mo O O O O O O Mo O P", "tags": "111011001000011111000100110010101011101010011011010000000011000001111111212212121112222111212211112111111221122112221222212122221122111211222112111111111111111111111111111111", "positions_angstrom": [[2.987, 3.684, 12.205], [10.243, 4.797, 9.735], [2.345, 0.326, 9.664], [2.556, 7.418, 8.917], [0.419, 1.8, 11.404], [7.345, 4.779, 13.062], [2.048, 0.667, 8.09], [3.734, 3.728, 6.156], [1.456, 9.553, 10.076], [0.396, 8.59, 7.872], [4.088, 7.032, 8.567], [5.14, 9.681, 7.037], [4.251, 5.845, 7.479], [2.108, 1.861, 14.902], [3.854, 10.425, 10.135], [6.422, 5.103, 15.737], [0.128, 7.409, 10.1], [1.116, 5.778, 11.862], [7.866, 5.01, 7.767], [4.957, 4.532, 6.841], [5.914, 10.472, 8.239], [8.316, 10.415, 9.391], [1.022, 4.642, 8.73], [4.654, 8.32, 7.777], [6.976, 1.666, 10.807], [6.229, 9.188, 10.416], [7.579, 8.41, 8.068], [7.849, 2.363, 8.507], [7.65, 4.762, 14.637], [9.134, 9.117, 5.995], [4.087, 4.034, 14.488], [1.551, 3.405, 7.818], [7.219, 4.423, 10.216], [1.189, 8.236, 9.22], [5.296, 0.354, 12.291], [10.364, 6.027, 10.841], [4.404, 8.332, 11.873], [7.139, 3.821, 8.587], [4.542, 5.68, 12.45], [9.204, 5.132, 5.624], [1.749, 4.341, 11.456], [6.347, 9.361, 5.962], [3.873, 10.435, 6.364], [2.197, 4.586, 9.883], [4.898, 9.733, 11.183], [7.524, 7.031, 5.881], [6.643, 6.75, 11.557], [1.784, 1.522, 10.575], [2.306, 0.413, 6.506], [0.558, 3.317, 11.877], [7.704, 5.474, 6.219], [7.001, 9.549, 9.062], [0.225, 5.644, 6.012], [2.143, 3.384, 6.276], [7.676, 8.526, 6.442], [5.615, 3.677, 8.058], [6.231, 4.824, 5.812], [2.024, 1.841, 5.773], [4.746, 6.561, 9.931], [9.642, 1.79, 10.436], [0.423, 7.21, 5.556], [0.58, 5.734, 7.606], [1.295, 9.807, 5.841], [1.266, 4.502, 5.447], [0.193, 8.676, 6.281], [5.045, 6.878, 11.487], [7.519, 5.399, 11.516], [8.223, 1.458, 9.805], [8.999, 5.985, 11.623], [6.248, 1.666, 12.231], [5.438, 3.036, 12.444], [4.354, 4.142, 12.89], [9.221, 6.852, 23.718], [9.093, 5.274, 19.984], [7.471, 9.604, 25.492], [5.724, 8.315, 25.112], [4.072, 0.255, 21.871], [2.225, 4.332, 23.528], [3.972, 8.194, 21.619], [3.975, 1.922, 25.55], [6.605, 7.598, 16.233], [7.539, 2.947, 21.741], [3.875, 3.015, 21.695], [9.227, 3.073, 25.116], [0.472, 0.488, 24.017], [5.729, 4.323, 23.531], [0.477, 1.922, 25.545], [7.29, 0.233, 21.833], [0.433, 0.125, 21.868], [7.403, 5.488, 21.882], [9.222, 8.316, 25.11], [9.331, 9.127, 21.364], [3.968, 9.606, 25.486], [7.472, 7.164, 25.538], [5.772, 2.572, 20.054], [0.713, 8.165, 21.137], [4.053, 5.51, 21.887], [5.848, 7.92, 19.832], [7.473, 5.733, 24.012], [7.506, 1.485, 20.223], [9.12, 0.044, 19.991], [0.433, 5.43, 21.827], [5.784, 9.256, 21.429], [0.674, 2.905, 21.279], [2.286, 9.478, 21.424], [3.97, 7.166, 25.538], [3.973, 4.361, 25.484], [2.265, 4.316, 21.41], [0.263, 1.269, 19.988], [0.468, 9.607, 25.482], [3.971, 5.735, 24.012], [7.46, 6.629, 20.152], [5.689, 5.388, 19.923], [7.477, 1.92, 25.553], [3.973, 0.488, 24.024], [0.474, 4.362, 25.479], [4.166, 6.752, 20.168], [5.727, 9.574, 23.533], [2.224, 6.854, 23.714], [5.727, 3.07, 25.118], [2.226, 1.602, 23.73], [9.145, 2.552, 19.85], [5.722, 6.848, 23.722], [0.663, 10.14, 18.259], [2.22, 9.578, 23.528], [9.225, 4.327, 23.528], [2.226, 3.074, 25.114], [5.726, 1.599, 23.737], [3.967, 1.618, 20.237], [5.457, 10.489, 19.739], [9.224, 1.602, 23.732], [7.474, 0.485, 24.025], [9.162, 7.756, 19.807], [0.828, 7.356, 17.979], [7.521, 8.153, 21.672], [2.222, 8.318, 25.107], [2.305, 5.974, 20.13], [5.765, 4.06, 21.456], [0.472, 5.737, 24.006], [7.477, 4.36, 25.486], [9.217, 9.577, 23.531], [9.304, 3.934, 21.416], [0.264, 6.433, 19.882], [0.473, 7.166, 25.534], [0.231, 0.792, 12.662], [5.588, 0.424, 18.177], [2.819, 8.605, 19.422], [4.261, 7.493, 15.015], [1.759, 8.844, 17.99], [8.489, 6.007, 15.403], [7.507, 1.594, 13.286], [2.223, 0.572, 20.129], [6.341, 1.672, 15.529], [8.258, 3.294, 14.977], [0.558, 9.585, 15.072], [7.295, 6.246, 16.468], [2.955, 9.059, 16.65], [0.738, 4.701, 18.629], [2.728, 3.362, 19.5], [2.456, 3.476, 15.244], [8.962, 9.175, 13.414], [7.616, 1.849, 14.853], [4.357, 1.314, 18.096], [8.842, 0.95, 15.229], [4.679, 8.046, 16.539], [5.471, 9.713, 17.241], [4.23, 6.863, 17.727], [2.527, 3.796, 17.094], [1.174, 4.381, 14.643], [0.917, 2.231, 18.24], [7.625, 6.064, 17.9], [9.94, 10.363, 14.084], [6.983, 1.017, 18.183], [1.654, 3.544, 18.369]]}, "structure_after_r2SCAN": {"cell_angstrom": [10.5, 10.5, 31.0], "elements": "O O Si O Si O O O O O Si Si O O O O O O O Si O O Si O O O O O Si O O O O Si O Si O Si O O Si O O O Si O O O Si O Si Si Si Si Si O O O O O O O O O Si Si Si Si O Si O Si O O O Hf O O O O O O O Hf Hf O O O O O Hf Hf O O O O O O Hf Hf O O Hf O Hf O O Hf Hf O Hf Hf O O Hf O Hf O O Hf O O O O O O Hf O Hf O O Hf O O O Hf O Hf Hf O O Hf Hf O O P O O Mo O O O O O O P O O O Mo O P O O Mo O O O O O O Mo O P", "tags": "111011001000011111000100110010101011101010011011010000000011000001111111212212121112222111212211112111111221122112221222212122221122111211222112111111111111111111111111111111", "positions_angstrom": [[2.982, 3.638, 12.187], [10.245, 4.784, 9.732], [2.335, 0.321, 9.667], [2.556, 7.418, 8.917], [0.399, 1.794, 11.398], [7.379, 4.673, 13.012], [2.048, 0.667, 8.09], [3.734, 3.728, 6.156], [1.437, 9.554, 10.075], [0.396, 8.59, 7.872], [4.088, 7.032, 8.567], [5.14, 9.681, 7.037], [4.251, 5.845, 7.479], [2.071, 1.823, 14.741], [3.84, 10.391, 10.119], [6.487, 4.982, 15.672], [0.138, 7.391, 10.091], [1.124, 5.761, 11.851], [7.866, 5.01, 7.767], [4.957, 4.532, 6.841], [5.914, 10.472, 8.239], [8.321, 10.409, 9.383], [1.022, 4.642, 8.73], [4.654, 8.32, 7.777], [6.94, 1.621, 10.763], [6.218, 9.162, 10.399], [7.579, 8.41, 8.068], [7.849, 2.363, 8.507], [7.706, 4.633, 14.586], [9.134, 9.117, 5.995], [4.132, 3.978, 14.446], [1.551, 3.405, 7.818], [7.219, 4.41, 10.2], [1.189, 8.236, 9.22], [5.272, 0.304, 12.275], [10.368, 6.015, 10.84], [4.39, 8.285, 11.845], [7.139, 3.821, 8.587], [4.537, 5.616, 12.387], [9.204, 5.132, 5.624], [1.748, 4.32, 11.454], [6.347, 9.361, 5.962], [3.873, 10.435, 6.364], [2.199, 4.582, 9.879], [4.879, 9.688, 11.168], [7.524, 7.031, 5.881], [6.649, 6.715, 11.574], [1.764, 1.52, 10.563], [2.306, 0.413, 6.506], [0.55, 3.307, 11.883], [7.704, 5.474, 6.219], [7.001, 9.549, 9.062], [0.225, 5.644, 6.012], [2.143, 3.384, 6.276], [7.676, 8.526, 6.442], [5.615, 3.677, 8.058], [6.231, 4.824, 5.812], [2.024, 1.841, 5.773], [4.779, 6.554, 9.907], [9.625, 1.818, 10.425], [0.423, 7.21, 5.556], [0.58, 5.734, 7.606], [1.295, 9.807, 5.841], [1.266, 4.502, 5.447], [0.193, 8.676, 6.281], [5.054, 6.839, 11.476], [7.531, 5.367, 11.511], [8.217, 1.452, 9.798], [9.002, 5.976, 11.613], [6.233, 1.604, 12.197], [5.442, 2.982, 12.395], [4.364, 4.087, 12.854], [9.353, 6.632, 23.596], [9.216, 5.094, 19.858], [7.603, 9.385, 25.369], [5.856, 8.096, 24.99], [4.216, 0.046, 21.734], [2.358, 4.112, 23.406], [4.085, 7.994, 21.49], [4.107, 1.702, 25.428], [6.735, 7.482, 16.134], [7.665, 2.735, 21.613], [3.987, 2.812, 21.572], [9.359, 2.854, 24.994], [0.605, 0.268, 23.895], [5.861, 4.104, 23.409], [0.609, 1.702, 25.423], [7.428, 0.02, 21.699], [0.552, -0.069, 21.741], [7.545, 5.268, 21.758], [9.354, 8.097, 24.988], [9.444, 8.947, 21.248], [4.1, 9.387, 25.364], [7.604, 6.945, 25.416], [5.892, 2.379, 19.943], [0.841, 7.981, 21.024], [4.186, 5.306, 21.757], [5.967, 7.736, 19.718], [7.605, 5.513, 23.89], [7.632, 1.292, 20.102], [9.247, -0.145, 19.862], [0.559, 5.235, 21.694], [5.904, 9.058, 21.312], [0.803, 2.721, 21.148], [2.41, 9.284, 21.31], [4.102, 6.947, 25.416], [4.105, 4.142, 25.362], [2.39, 4.129, 21.294], [0.384, 1.081, 19.882], [0.601, 9.388, 25.36], [4.103, 5.516, 23.89], [7.591, 6.446, 20.046], [5.822, 5.198, 19.809], [7.609, 1.7, 25.431], [4.106, 0.268, 23.902], [0.607, 4.143, 25.357], [4.298, 6.555, 20.049], [5.859, 9.355, 23.411], [2.356, 6.635, 23.592], [5.859, 2.851, 24.996], [2.358, 1.383, 23.608], [9.271, 2.361, 19.732], [5.855, 6.629, 23.599], [0.777, 9.942, 18.126], [2.352, 9.358, 23.406], [9.357, 4.108, 23.406], [2.358, 2.854, 24.992], [5.858, 1.38, 23.614], [4.093, 1.423, 20.127], [5.611, 10.305, 19.595], [9.356, 1.383, 23.61], [7.607, 0.266, 23.903], [9.294, 7.578, 19.693], [0.972, 7.157, 17.855], [7.645, 7.949, 21.555], [2.354, 8.099, 24.985], [2.435, 5.799, 20.009], [5.889, 3.861, 21.336], [0.604, 5.518, 23.884], [7.61, 4.141, 25.364], [9.349, 9.358, 23.409], [9.418, 3.75, 21.291], [0.387, 6.259, 19.768], [0.606, 6.947, 25.412], [0.186, 0.765, 12.625], [5.711, 0.265, 18.046], [2.952, 8.458, 19.282], [4.44, 7.348, 14.872], [1.881, 8.658, 17.866], [8.578, 5.853, 15.322], [7.512, 1.484, 13.218], [2.344, 0.392, 20.022], [6.303, 1.604, 15.427], [8.296, 3.149, 14.898], [0.523, 9.413, 14.891], [7.38, 6.127, 16.385], [3.054, 8.883, 16.488], [0.847, 4.503, 18.551], [2.858, 3.174, 19.376], [2.478, 3.412, 15.146], [8.929, 9.085, 13.25], [7.603, 1.732, 14.79], [4.471, 1.136, 17.974], [8.782, 0.78, 15.182], [4.768, 7.913, 16.422], [5.58, 9.569, 17.082], [4.363, 6.698, 17.594], [2.605, 3.651, 16.988], [1.22, 4.381, 14.585], [1.038, 2.042, 18.116], [7.719, 5.915, 17.806], [9.884, 10.252, 13.986], [7.102, 0.859, 18.025], [1.763, 3.354, 18.278]]}, "run_times": ["melt and quench of 2 cells with the learned potential PET-MAD, 64 runs (174 atoms): 2,265 to 5,448 s each on 4 vCPUs (AMD EPYC, Intel Xeon).", "r²SCAN relaxation, 127 runs (174 atoms): 117 to 1,138 s each on 16 vCPUs (AMD EPYC, Intel Xeon).", "HSE06 single point, 4 runs (174 atoms): 547 to 857 s each on 16 vCPUs (AMD EPYC)."]}